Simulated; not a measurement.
{"formula": "Zn3Ga2", "space_group": "R-3m", "property": "plasma frequency and Fermi velocity", "method": {"name": "r²SCAN", "program": "The DFT code and BoltzTraP2 26.3.1", "known_error": "In our tests on 28 metals, its plasma frequencies missed the measured ones by 13% in the median and were mostly too high, most of all in the magnets Fe and FeSn, at 1.7 and 2.6 times the measured."}, "notes": ["BoltzTraP2 interpolated the bands from 6000 irreducible k-points. The sums over the Fermi surface are at 300 K, without spin–orbit coupling. The plasma frequency is Drude's, unscreened. All electrons are taken to have one mean free path λ, which isn't calculated. Correlations that make electrons heavier are left out."], "values": {"plasma_frequency_eV": 10.1, "rms_fermi_velocity_1e5_m_per_s": 15.4, "resistivity_times_mean_free_path_1e-16_ohm_m2": 7.77, "lowest_plasma_frequency_eV": 9.46, "highest_plasma_frequency_eV": 10.4, "resistivity_times_mean_free_path_along_best_axis_1e-16_ohm_m2": 7.31, "resistivity_times_mean_free_path_along_worst_axis_1e-16_ohm_m2": 8.9}, "structure": {"cell": {"a": 2.766, "c": 35.326}, "sites": [["Zn", "3a", 0, 0, 0], ["Zn", "6c", 0, 0, 0.3957], ["Ga", "6c", 0, 0, 0.2033]], "relaxed_in": "r²SCAN", "starting_structure": "a calculated one from the Alexandria database"}, "ground_state": {"method": "r²SCAN", "program": "dft", "energy_above_hull_meV_per_atom": 83, "magnetic_order": "none"}, "notes_on_the_results": {"notes": ["The plasma frequency is 10.40 eV in the ab plane and 9.46 along c, with a root mean square of 10.10. On their own k-mesh, these sums have 0.26 states per eV and atom at the Fermi level.", "The resistivity times λ is 7.31 × 10⁻¹⁶ Ω m² in the ab plane and 8.90 along c, with a harmonic mean of 7.77."]}, "run_times": {"this_property": ["r²SCAN single point with band energies, 6 runs (5 atoms, 675 k-points): from 12 s (bands at 132 k-points) to 19 s (bands at 320 k-points) on 4 vCPUs (AMD EPYC), summing to 93 s.", "r²SCAN single point with band energies, 7 runs (5 atoms, 675 k-points): from 8 s (bands at 1,021 k-points) to 15 s (bands at 1,500 k-points) on 16 vCPUs (AMD EPYC), summing to 72 s.", "BoltzTraP2, band interpolation and Boltzmann transport, 4 runs (5 atoms, 5 bands): from 13 s (132 irreducible k-points) to 50 s (2,041 irreducible k-points) on 4 vCPUs (AMD EPYC), summing to 97 s.", "BoltzTraP2, band interpolation and Boltzmann transport (5 atoms, 5 bands, 6,000 irreducible k-points): 2.6 min on 32 vCPUs (AMD EPYC).", "Together these used 1.9 vCPU-hours."]}}